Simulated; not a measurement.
{"formula": "La2MgCrO6", "space_group": "P-1", "property": "altermagnetism and spin splitting", "method": {"name": "r²SCAN+U (U = 1 eV on Cr)", "program": "dft", "known_error": "Its classing of a given order agreed with a second analysis for all 137 antiferromagnets in our tests, so it is as sure as the calculated order and structure."}, "notes": ["The remaining notes are on the crystal's structure and ground state.", "r²SCAN+U can choose the wrong magnetic order, or give one to a crystal that really has none.", "With a U, an order of the d orbitals can distort a crystal far more than it really does."], "values": {"is_altermagnet": false, "largest_spin_moment_within_a_sphere_μB": 1.65}, "structure": {"cell": {"a": 5.44, "b": 5.469, "c": 5.502, "alpha": 60.39, "beta": 60.67, "gamma": 89.81}, "sites": [["La", "2i", 0.2437, 0.743, 0.5056], ["Mg", "1a", 0, 0, 0], ["Cr", "1e", 0.5, 0.5, 0], ["O", "2i", 0.2147, 0.2995, 0.0047], ["O", "2i", 0.2215, 0.2982, 0.4896], ["O", "2i", 0.334, 0.8133, 0.9313]], "relaxed_in": "r²SCAN+U (U = 1 eV on Cr)", "starting_structure": "a calculated one from the Materials Project"}, "ground_state": {"method": "r²SCAN+U", "program": "dft", "energy_above_hull_meV_per_atom": 0, "magnetic_order": "antiferromagnetic"}, "notes_on_the_results": {"notes": ["In the calculated order, spins are parallel out to 5.47 Å, and opposed in all of the Cr–Cr pairs at 5.50 Å and in all at 5.52 Å. The real crystal's pattern can be another.", "It isn't an altermagnet, since a translation takes one spin's atoms to the other's, which makes the two spins' bands the same at every k-point. None of the orders that were searched is one.", "The remaining notes are on the crystal's structure and ground state.", "The crystal's relaxation began in space group R-3 with 10 atoms in the primitive cell, and didn't keep that symmetry.", "In our tests on oxides of tetravalent or pentavalent Cr, so narrow a gap in r²SCAN with a U was typically a quarter of HSE06's. So it may be several times too narrow, though the only one that we could set against measurement was too wide."]}}